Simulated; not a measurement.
{"formula": "LiIrSb", "space_group": "P4/nmm", "property": "plasma frequency and Fermi velocity", "method": {"name": "r²SCAN", "program": "The DFT code and BoltzTraP2 26.3.1", "known_error": "In our tests on 28 metals, its plasma frequencies missed the measured ones by 13% in the median and were mostly too high, most of all in the magnets Fe and FeSn, at 1.7 and 2.6 times the measured."}, "notes": ["BoltzTraP2 interpolated the bands from 180 irreducible k-points. The sums over the Fermi surface are at 300 K, without spin–orbit coupling. The plasma frequency is Drude's, unscreened. All electrons are taken to have one mean free path λ, which isn't calculated. Correlations that make electrons heavier are left out."], "structure": {"origin_choice": 2, "cell": {"a": 4.163, "c": 6.353}, "sites": [["Li", "2c", 0.25, 0.25, 0.2836], ["Ir", "2a", 0.75, 0.25, 0], ["Sb", "2c", 0.25, 0.25, 0.7421]], "relaxed_in": "r²SCAN", "starting_structure": "a calculated one from the Alexandria database"}, "values": {"plasma_frequency_eV": 4.13, "rms_fermi_velocity_1e5_m_per_s": 5.04, "resistivity_times_mean_free_path_1e-16_ohm_m2": 15.5, "lowest_plasma_frequency_eV": 3.19, "highest_plasma_frequency_eV": 4.53, "resistivity_times_mean_free_path_along_best_axis_1e-16_ohm_m2": 13.3, "resistivity_times_mean_free_path_along_worst_axis_1e-16_ohm_m2": 23.0}, "ground_state": {"method": "r²SCAN", "program": "dft", "energy_above_hull_meV_per_atom": 0, "magnetic_order": "none"}, "notes_on_the_results": {"notes": ["The plasma frequency is 4.53 eV in the ab plane and 3.19 along c, with a root mean square of 4.13. On their own k-mesh, these sums have 0.47 states per eV and atom at the Fermi level.", "The resistivity times λ is 13.3 × 10⁻¹⁶ Ω m² in the ab plane and 23.0 along c, with a harmonic mean of 15.5."]}, "run_times": {"this_property": ["r²SCAN single point with band energies, 3 runs (6 atoms, 384 k-points): from 10 s (bands at 180 k-points) to 14 s (bands at 320 k-points) on 4 vCPUs (Intel Xeon), summing to 36 s.", "BoltzTraP2, band interpolation and Boltzmann transport, 2 runs (6 atoms, 2 bands): 3 s (180 irreducible k-points) and 4 s (75 irreducible k-points) on 4 vCPUs (AMD EPYC).", "Together these used 2.9 vCPU-minutes."]}}